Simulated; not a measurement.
{"material": "amorphous Ca₀.₈Si₀.₂O₁.₀₃N₀.₁₁ on 4H-SiC", "family": "amorphous insulators on GaN and silicon carbide", "design": {"channel": "4H-SiC", "host": "Ca", "guest": "Si", "share": 0.2, "nitrogen": 0.1}, "what": "one periodic stack of amorphous Ca₀.₈Si₀.₂O₁.₀₃N₀.₁₁ and 4H-SiC(0001), with two interfaces", "formula": "Ca40C120H24N6O63Si130", "method": "Quenched from the melt with the learned potential PET-MAD, and partly relaxed in r²SCAN with the channel's inner planes held. The barriers use this stack's line-up, HSE06 edges for the channel, and dielectric-dependent PBE0 edges for the vibrating glass. The channel is two mirrored halves, whose backs are capped with hydrogen and face each other across a gap.", "check_against_measurements": {"summary": "Barriers for holes were compared with 18 photoemission values from three groups, mostly of simple oxides on GaN. A change of insulator within one group's values was 0.63 eV off, against 1.03 eV for predicting no change, but among the metal oxides alone it was hardly better than predicting no change. Barriers for electrons failed the same check (1.6 eV off, no better than no change), and oxynitrides, the interface's own dipole and the other properties are unchecked.", "properties": {"barrier for holes": {"bar": "missed, with an error in a change of 0.63 eV, where 0.5 was allowed and predicting no change gives 1.03", "least_change_taken_as_resolved": "0.65 eV"}}, "failed": {"barrier for electrons": "an error in a change of 1.63 eV, against a bar of 0.50 and 1.60 for predicting no change"}}, "caveats": ["By our own rule, a cell is partly crystallised if its cations' strongest Bragg peak is over half a perfect crystal's. Glassy ones have 0.15 to 0.4 of it, and some lie between.", "The hybrid's gaps of these glasses can miss those of real films by about 2 eV either way. Silica's is 9.9 eV against a measured 8.9 (Afanas'ev and Stesmans, 2000), and MgO's barriers on GaN are 2.3 eV for holes and 0.1 for electrons, against a measured 1.2 and 2.8 (Supardan and colleagues, 2019)."], "caution": "Some of these results are doubtful; see the notes after them.", "quench_ps": 13.8, "partly_crystallised": false, "strongest_bragg_peak_of_the_cations": 0.213, "barriers_ev": {"electrons": -0.094, "holes": 1.388}, "r2scan_gap_at_one_k_point_ev": 0.168, "largest_force_left_ev_angstrom": 0.043, "structure_from_learned_potential": {"lattice_angstrom": [[9.228, 5.328, 0.0], [-9.228, 5.328, 0.0], [0.0, 0.0, 57.243]], "sites_fractional": [["Si", 0.9999, 0.5034, 0.4796], ["Si", 0.1671, 0.8325, 0.4722], ["Si", 0.0063, 0.0042, 0.4793], ["Si", 0.1616, 0.338, 0.4793], ["Si", 0.3415, 0.6715, 0.479], ["Si", 0.3333, 0.1684, 0.4797], ["Si", 0.4951, 0.495, 0.4796], ["Si", 0.6674, 0.8335, 0.4795], ["Si", 0.5017, 0.0036, 0.4792], ["Si", 0.6744, 0.3384, 0.4802], ["Si", 0.83, 0.6682, 0.4792], ["Si", 0.828, 0.1584, 0.4794], ["C", 0.1697, 0.6661, 0.4676], ["C", 0.3334, 0.0021, 0.4676], ["C", 0.1693, 0.1724, 0.4681], ["C", 0.332, 0.5007, 0.4679], ["C", 0.5038, 0.8384, 0.4676], ["C", 0.5021, 0.3319, 0.4685], ["C", 0.6626, 0.6645, 0.4681], ["C", 0.836, 0.9973, 0.4678], ["C", 0.6671, 0.1684, 0.468], ["C", 0.8359, 0.5049, 0.4679], ["C", 0.9997, 0.8338, 0.4675], ["C", 0.9942, 0.3331, 0.4682], ["Si", 0.167, 0.6655, 0.4342], ["Si", 0.3342, 0.0014, 0.4342], ["Si", 0.1672, 0.1685, 0.4352], ["Si", 0.3334, 0.5, 0.4351], ["Si", 0.5014, 0.8344, 0.435], ["Si", 0.5005, 0.3333, 0.4354], ["Si", 0.6653, 0.6658, 0.4352], ["Si", 0.8337, 0.9997, 0.435], ["Si", 0.6671, 0.1672, 0.4352], ["Si", 0.8331, 0.5001, 0.4351], ["Si", 0.9989, 0.8333, 0.4342], ["Si", 0.9983, 0.3328, 0.4352], ["C", 0.1667, 0.5, 0.4238], ["C", 0.3333, 0.8333, 0.4238], ["C", 0.1667, 1.0, 0.4238], ["C", 0.3333, 0.3333, 0.4238], ["C", 0.5, 0.6667, 0.4238], ["C", 0.5, 0.1667, 0.4238], ["C", 0.6667, 0.5, 0.4238], ["C", 0.8333, 0.8333, 0.4238], ["C", 0.6667, 1.0, 0.4238], ["C", 0.8333, 0.3333, 0.4238], ["C", 0.0, 0.6667, 0.4238], ["C", 0.0, 0.1667, 0.4238], ["Si", 0.1667, 0.5, 0.3908], ["Si", 0.3333, 0.8333, 0.3908], ["Si", 0.1667, 1.0, 0.3908], ["Si", 0.3333, 0.3333, 0.3908], ["Si", 0.5, 0.6667, 0.3908], ["Si", 0.5, 0.1667, 0.3908], ["Si", 0.6667, 0.5, 0.3908], ["Si", 0.8333, 0.8333, 0.3908], ["Si", 0.6667, 1.0, 0.3908], ["Si", 0.8333, 0.3333, 0.3908], ["Si", 0.0, 0.6667, 0.3908], ["Si", 0.0, 0.1667, 0.3908], ["C", 0.1667, 0.6667, 0.3797], ["C", 0.3333, 0.0, 0.3797], ["C", 0.1667, 0.1667, 0.3797], ["C", 0.3333, 0.5, 0.3797], ["C", 0.5, 0.8333, 0.3797], ["C", 0.5, 0.3333, 0.3797], ["C", 0.6667, 0.6667, 0.3797], ["C", 0.8333, 0.0, 0.3797], ["C", 0.6667, 0.1667, 0.3797], ["C", 0.8333, 0.5, 0.3797], ["C", 0.0, 0.8333, 0.3797], ["C", 0.0, 0.3333, 0.3797], ["Si", 0.1667, 0.6667, 0.3468], ["Si", 0.3333, 0.0, 0.3468], ["Si", 0.1667, 0.1667, 0.3468], ["Si", 0.3333, 0.5, 0.3468], ["Si", 0.5, 0.8333, 0.3468], ["Si", 0.5, 0.3333, 0.3468], ["Si", 0.6667, 0.6667, 0.3468], ["Si", 0.8333, 0.0, 0.3468], ["Si", 0.6667, 0.1667, 0.3468], ["Si", 0.8333, 0.5, 0.3468], ["Si", 0.0, 0.8333, 0.3468], ["Si", 0.0, 0.3333, 0.3468], ["C", 1.0, 0.5, 0.3359], ["C", 0.1667, 0.8333, 0.3359], ["C", 0.0, 0.0, 0.3359], ["C", 0.1667, 0.3333, 0.3359], ["C", 0.3333, 0.6667, 0.3359], ["C", 0.3333, 0.1667, 0.3359], ["C", 0.5, 0.5, 0.3359], ["C", 0.6667, 0.8333, 0.3359], ["C", 0.5, 1.0, 0.3359], ["C", 0.6667, 0.3333, 0.3359], ["C", 0.8333, 0.6667, 0.3359], ["C", 0.8333, 0.1667, 0.3359], ["Si", 1.0, 0.5, 0.3028], ["Si", 0.1667, 0.8333, 0.3028], ["Si", 0.0, 0.0, 0.3028], ["Si", 0.1667, 0.3333, 0.3028], ["Si", 0.3333, 0.6667, 0.3028], ["Si", 0.3333, 0.1667, 0.3028], ["Si", 0.5, 0.5, 0.3028], ["Si", 0.6667, 0.8333, 0.3028], ["Si", 0.5, 1.0, 0.3028], ["Si", 0.6667, 0.3333, 0.3028], ["Si", 0.8333, 0.6667, 0.3028], ["Si", 0.8333, 0.1667, 0.3028], ["C", 0.1667, 0.6667, 0.2918], ["C", 0.3333, 0.0, 0.2918], ["C", 0.1667, 0.1667, 0.2918], ["C", 0.3333, 0.5, 0.2918], ["C", 0.5, 0.8333, 0.2918], ["C", 0.5, 0.3333, 0.2918], ["C", 0.6667, 0.6667, 0.2918], ["C", 0.8333, 0.0, 0.2918], ["C", 0.6667, 0.1667, 0.2918], ["C", 0.8333, 0.5, 0.2918], ["C", 0.0, 0.8333, 0.2918], ["C", 0.0, 0.3333, 0.2918], ["H", 0.1667, 0.6667, 0.2731], ["H", 0.3333, 0.0, 0.2731], ["H", 0.1667, 0.1667, 0.2731], ["H", 0.3333, 0.5, 0.2731], ["H", 0.5, 0.8333, 0.2731], ["H", 0.5, 0.3333, 0.2731], ["H", 0.6667, 0.6667, 0.2731], ["H", 0.8333, 0.0, 0.2731], ["H", 0.6667, 0.1667, 0.2731], ["H", 0.8333, 0.5, 0.2731], ["H", 0.0, 0.8333, 0.2731], ["H", 0.0, 0.3333, 0.2731], ["Si", 0.0074, 0.4904, 0.9993], ["Si", 0.167, 0.8359, 0.0016], ["Si", 0.9995, 0.9997, 0.0007], ["Si", 0.1595, 0.3367, 0.9992], ["Si", 0.3332, 0.6683, 0.9991], ["Si", 0.329, 0.1668, 0.997], ["Si", 0.4982, 0.5002, 0.9982], ["Si", 0.6653, 0.8319, 0.9989], ["Si", 0.4991, 0.9988, 0.002], ["Si", 0.6662, 0.328, 0.0013], ["Si", 0.8345, 0.6657, 0.9985], ["Si", 0.8334, 0.1646, 0.0017], ["C", 0.1648, 0.6666, 0.0107], ["C", 0.3338, 0.0032, 0.0108], ["C", 0.1661, 0.1695, 0.0099], ["C", 0.3325, 0.4996, 0.0102], ["C", 0.5017, 0.8342, 0.0112], ["C", 0.4984, 0.3316, 0.0094], ["C", 0.667, 0.6651, 0.0098], ["C", 0.8325, 0.9974, 0.0107], ["C", 0.6663, 0.1643, 0.0123], ["C", 0.8366, 0.498, 0.0091], ["C", 0.9979, 0.8318, 0.0112], ["C", 0.9964, 0.3281, 0.0127], ["Si", 0.1666, 0.6664, 0.0439], ["Si", 0.3335, 0.0012, 0.0441], ["Si", 0.1671, 0.168, 0.0435], ["Si", 0.3334, 0.5004, 0.0434], ["Si", 0.4997, 0.8324, 0.0441], ["Si", 0.4988, 0.3328, 0.0434], ["Si", 0.6665, 0.6663, 0.0434], ["Si", 0.8334, 0.9994, 0.0441], ["Si", 0.6667, 0.1664, 0.0449], ["Si", 0.8346, 0.5001, 0.0435], ["Si", 0.999, 0.8326, 0.0442], ["Si", 0.9997, 0.3327, 0.0448], ["C", 0.1667, 0.5, 0.0549], ["C", 0.3333, 0.8333, 0.0549], ["C", 0.1667, 1.0, 0.0549], ["C", 0.3333, 0.3333, 0.0549], ["C", 0.5, 0.6667, 0.0549], ["C", 0.5, 0.1667, 0.0549], ["C", 0.6667, 0.5, 0.0549], ["C", 0.8333, 0.8333, 0.0549], ["C", 0.6667, 1.0, 0.0549], ["C", 0.8333, 0.3333, 0.0549], ["C", 0.0, 0.6667, 0.0549], ["C", 0.0, 0.1667, 0.0549], ["Si", 0.1667, 0.5, 0.088], ["Si", 0.3333, 0.8333, 0.088], ["Si", 0.1667, 1.0, 0.088], ["Si", 0.3333, 0.3333, 0.088], ["Si", 0.5, 0.6667, 0.088], ["Si", 0.5, 0.1667, 0.088], ["Si", 0.6667, 0.5, 0.088], ["Si", 0.8333, 0.8333, 0.088], ["Si", 0.6667, 1.0, 0.088], ["Si", 0.8333, 0.3333, 0.088], ["Si", 0.0, 0.6667, 0.088], ["Si", 0.0, 0.1667, 0.088], ["C", 0.1667, 0.6667, 0.099], ["C", 0.3333, 0.0, 0.099], ["C", 0.1667, 0.1667, 0.099], ["C", 0.3333, 0.5, 0.099], ["C", 0.5, 0.8333, 0.099], ["C", 0.5, 0.3333, 0.099], ["C", 0.6667, 0.6667, 0.099], ["C", 0.8333, 0.0, 0.099], ["C", 0.6667, 0.1667, 0.099], ["C", 0.8333, 0.5, 0.099], ["C", 0.0, 0.8333, 0.099], ["C", 0.0, 0.3333, 0.099], ["Si", 0.1667, 0.6667, 0.132], ["Si", 0.3333, 0.0, 0.132], ["Si", 0.1667, 0.1667, 0.132], ["Si", 0.3333, 0.5, 0.132], ["Si", 0.5, 0.8333, 0.132], ["Si", 0.5, 0.3333, 0.132], ["Si", 0.6667, 0.6667, 0.132], ["Si", 0.8333, 0.0, 0.132], ["Si", 0.6667, 0.1667, 0.132], ["Si", 0.8333, 0.5, 0.132], ["Si", 0.0, 0.8333, 0.132], ["Si", 0.0, 0.3333, 0.132], ["C", 1.0, 0.5, 0.1429], ["C", 0.1667, 0.8333, 0.1429], ["C", 0.0, 0.0, 0.1429], ["C", 0.1667, 0.3333, 0.1429], ["C", 0.3333, 0.6667, 0.1429], ["C", 0.3333, 0.1667, 0.1429], ["C", 0.5, 0.5, 0.1429], ["C", 0.6667, 0.8333, 0.1429], ["C", 0.5, 1.0, 0.1429], ["C", 0.6667, 0.3333, 0.1429], ["C", 0.8333, 0.6667, 0.1429], ["C", 0.8333, 0.1667, 0.1429], ["Si", 1.0, 0.5, 0.1759], ["Si", 0.1667, 0.8333, 0.1759], ["Si", 0.0, 0.0, 0.1759], ["Si", 0.1667, 0.3333, 0.1759], ["Si", 0.3333, 0.6667, 0.1759], ["Si", 0.3333, 0.1667, 0.1759], ["Si", 0.5, 0.5, 0.1759], ["Si", 0.6667, 0.8333, 0.1759], ["Si", 0.5, 1.0, 0.1759], ["Si", 0.6667, 0.3333, 0.1759], ["Si", 0.8333, 0.6667, 0.1759], ["Si", 0.8333, 0.1667, 0.1759], ["C", 0.1667, 0.6667, 0.187], ["C", 0.3333, 0.0, 0.187], ["C", 0.1667, 0.1667, 0.187], ["C", 0.3333, 0.5, 0.187], ["C", 0.5, 0.8333, 0.187], ["C", 0.5, 0.3333, 0.187], ["C", 0.6667, 0.6667, 0.187], ["C", 0.8333, 0.0, 0.187], ["C", 0.6667, 0.1667, 0.187], ["C", 0.8333, 0.5, 0.187], ["C", 0.0, 0.8333, 0.187], ["C", 0.0, 0.3333, 0.187], ["H", 0.1667, 0.6667, 0.2057], ["H", 0.3333, 0.0, 0.2057], ["H", 0.1667, 0.1667, 0.2057], ["H", 0.3333, 0.5, 0.2057], ["H", 0.5, 0.8333, 0.2057], ["H", 0.5, 0.3333, 0.2057], ["H", 0.6667, 0.6667, 0.2057], ["H", 0.8333, 0.0, 0.2057], ["H", 0.6667, 0.1667, 0.2057], ["H", 0.8333, 0.5, 0.2057], ["H", 0.0, 0.8333, 0.2057], ["H", 0.0, 0.3333, 0.2057], ["Si", 0.3203, 0.0723, 0.6726], ["O", 0.7696, 0.7236, 0.9034], ["O", 0.5161, 0.2896, 0.6003], ["Ca", 0.099, 0.3973, 0.5823], ["Ca", 0.6146, 0.1438, 0.6822], ["Ca", 0.4067, 0.3899, 0.6274], ["O", 0.2676, 0.34, 0.8538], ["O", 0.9703, 0.1629, 0.5581], ["Ca", 0.8628, 0.9663, 0.5327], ["O", 0.3595, 0.1944, 0.5603], ["O", 0.5603, 0.7645, 0.9214], ["O", 0.5579, 0.5142, 0.6564], ["Ca", 0.0981, 0.3329, 0.8787], ["Ca", 0.2607, 0.2985, 0.7417], ["N", 0.7648, 0.4797, 0.8776], ["O", 0.412, 0.1681, 0.6949], ["O", 0.6968, 0.3518, 0.5084], ["Ca", 0.9008, 0.2818, 0.6505], ["Si", 0.6431, 0.7728, 0.8969], ["N", 0.3009, 0.1514, 0.9668], ["O", 0.1757, 0.2448, 0.6066], ["Si", 0.9061, 0.4728, 0.8918], ["O", 0.2356, 0.2931, 0.7786], ["N", 0.0551, 0.4635, 0.9704], ["Ca", 0.2005, 0.584, 0.5347], ["O", 0.6784, 0.2371, 0.6463], ["O", 0.7292, 0.9385, 0.888], ["Ca", 0.3055, 0.3554, 0.9463], ["Ca", 0.996, 0.0752, 0.6858], ["Ca", 0.4694, 0.4403, 0.5753], ["O", 0.4791, 0.4766, 0.5079], ["O", 0.0277, 0.0011, 0.507], ["O", 0.0916, 0.9273, 0.9338], ["Ca", 0.9765, 0.3127, 0.9377], ["O", 0.8771, 0.5689, 0.6065], ["O", 0.8141, 0.162, 0.9725], ["Ca", 0.2892, 0.3153, 0.5297], ["Ca", 0.7532, 0.043, 0.5841], ["Ca", 0.2408, 0.2935, 0.8148], ["O", 0.8132, 0.1291, 0.5072], ["O", 0.5344, 0.5871, 0.6041], ["O", 0.0062, 0.9884, 0.9715], ["Ca", 0.9996, 0.7246, 0.6685], ["Ca", 0.7628, 0.3892, 0.5812], ["Ca", 0.6636, 0.4672, 0.9497], ["O", 0.3379, 0.1901, 0.6515], ["O", 0.1675, 0.8563, 0.9727], ["O", 0.0075, 0.1273, 0.6443], ["O", 0.9204, 0.2368, 0.6096], ["Si", 0.7427, 0.5517, 0.9027], ["O", 0.1473, 0.347, 0.5075], ["O", 0.4974, 0.4934, 0.9696], ["O", 0.8854, 0.3077, 0.8949], ["Ca", 0.3119, 0.6207, 0.9035], ["Ca", 0.8784, 0.5707, 0.5345], ["O", 0.9845, 0.5246, 0.6452], ["O", 0.5741, 0.1418, 0.57], ["Ca", 0.1065, 0.7833, 0.9048], ["O", 0.787, 0.7775, 0.6704], ["O", 0.6502, 0.8321, 0.5613], ["O", 0.7841, 0.5381, 0.6778], ["O", 0.491, 0.0121, 0.5072], ["Ca", 0.054, 0.6527, 0.9514], ["Ca", 0.8225, 0.8372, 0.9453], ["O", 0.9638, 0.457, 0.5585], ["Ca", 0.1502, 0.0112, 0.6311], ["Ca", 0.1526, 0.7871, 0.5787], ["Ca", 0.4973, 0.0569, 0.6279], ["Ca", 0.9456, 0.302, 0.5295], ["O", 0.6638, 0.8303, 0.5079], ["O", 0.3976, 0.9828, 0.6633], ["O", 0.5177, 0.6539, 0.8798], ["O", 0.6872, 0.5207, 0.5591], ["O", 0.0128, 0.5214, 0.5079], ["Ca", 0.4626, 0.7322, 0.5923], ["Ca", 0.1645, 0.9169, 0.5264], ["Si", 0.0308, 0.618, 0.6211], ["O", 0.6652, 0.8386, 0.9706], ["O", 0.1919, 0.3842, 0.9141], ["O", 0.3302, 0.156, 0.5083], ["Ca", 0.3864, 0.3629, 0.6865], ["O", 0.667, 0.2992, 0.9718], ["O", 0.3532, 0.6835, 0.5069], ["O", 0.9342, 0.991, 0.6045], ["O", 0.7904, 0.0887, 0.6756], ["O", 0.303, 0.4827, 0.5585], ["O", 0.5197, 0.0145, 0.9724], ["O", 0.6796, 0.1498, 0.9344], ["O", 0.1428, 0.9687, 0.6742], ["Ca", 0.7983, 0.7325, 0.5844], ["O", 0.8412, 0.6641, 0.9694], ["O", 0.3128, 0.0153, 0.5963], ["O", 0.5773, 0.4549, 0.9133], ["O", 0.8304, 0.6829, 0.5072], ["O", 0.1712, 0.2557, 0.7065], ["Ca", 0.4782, 0.4342, 0.8743], ["Si", 0.6747, 0.6061, 0.6784], ["Ca", 0.7235, 0.9126, 0.6479], ["Ca", 0.6354, 0.6463, 0.5304], ["Ca", 0.5255, 0.1943, 0.5302], ["Si", 0.6671, 0.1533, 0.9619], ["O", 0.2534, 0.7466, 0.9266], ["Ca", 0.5013, 0.8623, 0.5319], ["Si", 0.0077, 0.1534, 0.6165], ["O", 0.0837, 0.7846, 0.6288], ["O", 0.0789, 0.5685, 0.8838], ["Si", 0.438, 0.1524, 0.5818], ["O", 0.2814, 0.8085, 0.5477], ["O", 0.5707, 0.5665, 0.7008], ["O", 0.1507, 0.609, 0.6042], ["Ca", 0.7245, 0.4543, 0.6406], ["Ca", 0.1039, 0.0732, 0.5739], ["N", 0.9988, 0.8458, 0.5576], ["Ca", 0.6799, 0.1032, 0.8974], ["Ca", 0.4533, 0.8037, 0.9514], ["O", 0.5986, 0.9278, 0.6147], ["N", 0.8859, 0.554, 0.9186], ["Si", 0.1549, 0.9919, 0.9595], ["N", 0.1266, 0.369, 0.9703]]}, "structure_after_r2scan": {"lattice_angstrom": [[9.228, 5.328, 0.0], [-9.228, 5.328, 0.0], [0.0, 0.0, 57.243]], "sites_fractional": [["Si", 0.9989, 0.5004, 0.4793], ["Si", 0.1677, 0.832, 0.4712], ["Si", 0.0042, 0.0048, 0.4791], ["Si", 0.1621, 0.3361, 0.4791], ["Si", 0.3401, 0.6691, 0.479], ["Si", 0.3313, 0.1659, 0.4795], ["Si", 0.496, 0.495, 0.4795], ["Si", 0.6668, 0.833, 0.4794], ["Si", 0.5012, 0.001, 0.4789], ["Si", 0.6699, 0.3349, 0.48], ["Si", 0.8326, 0.6682, 0.4793], ["Si", 0.8273, 0.1586, 0.4795], ["C", 0.1686, 0.6647, 0.4678], ["C", 0.3338, 0.001, 0.4675], ["C", 0.1682, 0.1707, 0.468], ["C", 0.3324, 0.4997, 0.4679], ["C", 0.5025, 0.8359, 0.4677], ["C", 0.5003, 0.3307, 0.4685], ["C", 0.6645, 0.6646, 0.4685], ["C", 0.8344, 0.9973, 0.4679], ["C", 0.6663, 0.1673, 0.468], ["C", 0.8343, 0.5026, 0.4682], ["C", 0.0004, 0.8343, 0.4676], ["C", 0.9946, 0.3316, 0.4683], ["Si", 0.1669, 0.6653, 0.4341], ["Si", 0.3343, 0.0012, 0.434], ["Si", 0.1671, 0.1683, 0.4351], ["Si", 0.3336, 0.4998, 0.4351], ["Si", 0.5014, 0.8339, 0.435], ["Si", 0.4999, 0.333, 0.4353], ["Si", 0.6656, 0.6656, 0.4353], ["Si", 0.8335, 0.9998, 0.4351], ["Si", 0.6671, 0.1669, 0.4352], ["Si", 0.8326, 0.4995, 0.4352], ["Si", 0.9991, 0.8334, 0.434], ["Si", 0.998, 0.3324, 0.4352], ["C", 0.1667, 0.5, 0.4238], ["C", 0.3333, 0.8333, 0.4238], ["C", 0.1667, 1.0, 0.4238], ["C", 0.3333, 0.3333, 0.4238], ["C", 0.5, 0.6667, 0.4238], ["C", 0.5, 0.1667, 0.4238], ["C", 0.6667, 0.5, 0.4238], ["C", 0.8333, 0.8333, 0.4238], ["C", 0.6667, 1.0, 0.4238], ["C", 0.8333, 0.3333, 0.4238], ["C", 0.0, 0.6667, 0.4238], ["C", 0.0, 0.1667, 0.4238], ["Si", 0.1667, 0.5, 0.3908], ["Si", 0.3333, 0.8333, 0.3908], ["Si", 0.1667, 1.0, 0.3908], ["Si", 0.3333, 0.3333, 0.3908], ["Si", 0.5, 0.6667, 0.3908], ["Si", 0.5, 0.1667, 0.3908], ["Si", 0.6667, 0.5, 0.3908], ["Si", 0.8333, 0.8333, 0.3908], ["Si", 0.6667, 1.0, 0.3908], ["Si", 0.8333, 0.3333, 0.3908], ["Si", 0.0, 0.6667, 0.3908], ["Si", 0.0, 0.1667, 0.3908], ["C", 0.1667, 0.6667, 0.3797], ["C", 0.3333, 0.0, 0.3797], ["C", 0.1667, 0.1667, 0.3797], ["C", 0.3333, 0.5, 0.3797], ["C", 0.5, 0.8333, 0.3797], ["C", 0.5, 0.3333, 0.3797], ["C", 0.6667, 0.6667, 0.3797], ["C", 0.8333, 0.0, 0.3797], ["C", 0.6667, 0.1667, 0.3797], ["C", 0.8333, 0.5, 0.3797], ["C", 0.0, 0.8333, 0.3797], ["C", 0.0, 0.3333, 0.3797], ["Si", 0.1667, 0.6667, 0.3468], ["Si", 0.3333, 0.0, 0.3468], ["Si", 0.1667, 0.1667, 0.3468], ["Si", 0.3333, 0.5, 0.3468], ["Si", 0.5, 0.8333, 0.3468], ["Si", 0.5, 0.3333, 0.3468], ["Si", 0.6667, 0.6667, 0.3468], ["Si", 0.8333, 0.0, 0.3468], ["Si", 0.6667, 0.1667, 0.3468], ["Si", 0.8333, 0.5, 0.3468], ["Si", 0.0, 0.8333, 0.3468], ["Si", 0.0, 0.3333, 0.3468], ["C", 1.0, 0.5, 0.3359], ["C", 0.1667, 0.8333, 0.3359], ["C", 0.0, 0.0, 0.3359], ["C", 0.1667, 0.3333, 0.3359], ["C", 0.3333, 0.6667, 0.3359], ["C", 0.3333, 0.1667, 0.3359], ["C", 0.5, 0.5, 0.3359], ["C", 0.6667, 0.8333, 0.3359], ["C", 0.5, 1.0, 0.3359], ["C", 0.6667, 0.3333, 0.3359], ["C", 0.8333, 0.6667, 0.3359], ["C", 0.8333, 0.1667, 0.3359], ["Si", 1.0, 0.5, 0.3028], ["Si", 0.1667, 0.8333, 0.3028], ["Si", 0.0, 0.0, 0.3028], ["Si", 0.1667, 0.3333, 0.3028], ["Si", 0.3333, 0.6667, 0.3028], ["Si", 0.3333, 0.1667, 0.3028], ["Si", 0.5, 0.5, 0.3028], ["Si", 0.6667, 0.8333, 0.3028], ["Si", 0.5, 1.0, 0.3028], ["Si", 0.6667, 0.3333, 0.3028], ["Si", 0.8333, 0.6667, 0.3028], ["Si", 0.8333, 0.1667, 0.3028], ["C", 0.1667, 0.6667, 0.2918], ["C", 0.3333, 0.0, 0.2918], ["C", 0.1667, 0.1667, 0.2918], ["C", 0.3333, 0.5, 0.2918], ["C", 0.5, 0.8333, 0.2918], ["C", 0.5, 0.3333, 0.2918], ["C", 0.6667, 0.6667, 0.2918], ["C", 0.8333, 0.0, 0.2918], ["C", 0.6667, 0.1667, 0.2918], ["C", 0.8333, 0.5, 0.2918], ["C", 0.0, 0.8333, 0.2918], ["C", 0.0, 0.3333, 0.2918], ["H", 0.1667, 0.6667, 0.2731], ["H", 0.3333, 0.0, 0.2731], ["H", 0.1667, 0.1667, 0.2731], ["H", 0.3333, 0.5, 0.2731], ["H", 0.5, 0.8333, 0.2731], ["H", 0.5, 0.3333, 0.2731], ["H", 0.6667, 0.6667, 0.2731], ["H", 0.8333, 0.0, 0.2731], ["H", 0.6667, 0.1667, 0.2731], ["H", 0.8333, 0.5, 0.2731], ["H", 0.0, 0.8333, 0.2731], ["H", 0.0, 0.3333, 0.2731], ["Si", 0.0063, 0.4909, 0.9996], ["Si", 0.167, 0.8362, 0.0016], ["Si", 0.9998, 0.0002, 0.0008], ["Si", 0.1595, 0.3378, 0.9996], ["Si", 0.3341, 0.6687, 0.9968], ["Si", 0.329, 0.1673, 0.9975], ["Si", 0.499, 0.5004, 0.9985], ["Si", 0.6656, 0.8329, 0.9993], ["Si", 0.4999, 0.999, 0.002], ["Si", 0.6658, 0.3288, 0.0016], ["Si", 0.8346, 0.666, 0.9987], ["Si", 0.8338, 0.1654, 0.0018], ["C", 0.1649, 0.6669, 0.0103], ["C", 0.3343, 0.0032, 0.0109], ["C", 0.1656, 0.1696, 0.0101], ["C", 0.3328, 0.4998, 0.0102], ["C", 0.5017, 0.8346, 0.0112], ["C", 0.4987, 0.3318, 0.0097], ["C", 0.6674, 0.6658, 0.01], ["C", 0.8334, 0.9986, 0.0108], ["C", 0.6666, 0.1651, 0.0123], ["C", 0.8358, 0.498, 0.0093], ["C", 0.9982, 0.8325, 0.0113], ["C", 0.9962, 0.3288, 0.0129], ["Si", 0.1667, 0.6664, 0.0435], ["Si", 0.3336, 0.0009, 0.044], ["Si", 0.1669, 0.1682, 0.0435], ["Si", 0.3335, 0.5005, 0.0432], ["Si", 0.4996, 0.8324, 0.0438], ["Si", 0.4986, 0.3327, 0.0434], ["Si", 0.6664, 0.6664, 0.0434], ["Si", 0.8334, 0.9996, 0.0441], ["Si", 0.6667, 0.1662, 0.0448], ["Si", 0.8346, 0.5002, 0.0435], ["Si", 0.9989, 0.8325, 0.0441], ["Si", 0.9996, 0.3327, 0.0448], ["C", 0.1667, 0.5, 0.0549], ["C", 0.3333, 0.8333, 0.0549], ["C", 0.1667, 1.0, 0.0549], ["C", 0.3333, 0.3333, 0.0549], ["C", 0.5, 0.6667, 0.0549], ["C", 0.5, 0.1667, 0.0549], ["C", 0.6667, 0.5, 0.0549], ["C", 0.8333, 0.8333, 0.0549], ["C", 0.6667, 1.0, 0.0549], ["C", 0.8333, 0.3333, 0.0549], ["C", 0.0, 0.6667, 0.0549], ["C", 0.0, 0.1667, 0.0549], ["Si", 0.1667, 0.5, 0.088], ["Si", 0.3333, 0.8333, 0.088], ["Si", 0.1667, 1.0, 0.088], ["Si", 0.3333, 0.3333, 0.088], ["Si", 0.5, 0.6667, 0.088], ["Si", 0.5, 0.1667, 0.088], ["Si", 0.6667, 0.5, 0.088], ["Si", 0.8333, 0.8333, 0.088], ["Si", 0.6667, 1.0, 0.088], ["Si", 0.8333, 0.3333, 0.088], ["Si", 0.0, 0.6667, 0.088], ["Si", 0.0, 0.1667, 0.088], ["C", 0.1667, 0.6667, 0.099], ["C", 0.3333, 0.0, 0.099], ["C", 0.1667, 0.1667, 0.099], ["C", 0.3333, 0.5, 0.099], ["C", 0.5, 0.8333, 0.099], ["C", 0.5, 0.3333, 0.099], ["C", 0.6667, 0.6667, 0.099], ["C", 0.8333, 0.0, 0.099], ["C", 0.6667, 0.1667, 0.099], ["C", 0.8333, 0.5, 0.099], ["C", 0.0, 0.8333, 0.099], ["C", 0.0, 0.3333, 0.099], ["Si", 0.1667, 0.6667, 0.132], ["Si", 0.3333, 0.0, 0.132], ["Si", 0.1667, 0.1667, 0.132], ["Si", 0.3333, 0.5, 0.132], ["Si", 0.5, 0.8333, 0.132], ["Si", 0.5, 0.3333, 0.132], ["Si", 0.6667, 0.6667, 0.132], ["Si", 0.8333, 0.0, 0.132], ["Si", 0.6667, 0.1667, 0.132], ["Si", 0.8333, 0.5, 0.132], ["Si", 0.0, 0.8333, 0.132], ["Si", 0.0, 0.3333, 0.132], ["C", 1.0, 0.5, 0.1429], ["C", 0.1667, 0.8333, 0.1429], ["C", 0.0, 0.0, 0.1429], ["C", 0.1667, 0.3333, 0.1429], ["C", 0.3333, 0.6667, 0.1429], ["C", 0.3333, 0.1667, 0.1429], ["C", 0.5, 0.5, 0.1429], ["C", 0.6667, 0.8333, 0.1429], ["C", 0.5, 1.0, 0.1429], ["C", 0.6667, 0.3333, 0.1429], ["C", 0.8333, 0.6667, 0.1429], ["C", 0.8333, 0.1667, 0.1429], ["Si", 1.0, 0.5, 0.1759], ["Si", 0.1667, 0.8333, 0.1759], ["Si", 0.0, 0.0, 0.1759], ["Si", 0.1667, 0.3333, 0.1759], ["Si", 0.3333, 0.6667, 0.1759], ["Si", 0.3333, 0.1667, 0.1759], ["Si", 0.5, 0.5, 0.1759], ["Si", 0.6667, 0.8333, 0.1759], ["Si", 0.5, 1.0, 0.1759], ["Si", 0.6667, 0.3333, 0.1759], ["Si", 0.8333, 0.6667, 0.1759], ["Si", 0.8333, 0.1667, 0.1759], ["C", 0.1667, 0.6667, 0.187], ["C", 0.3333, 0.0, 0.187], ["C", 0.1667, 0.1667, 0.187], ["C", 0.3333, 0.5, 0.187], ["C", 0.5, 0.8333, 0.187], ["C", 0.5, 0.3333, 0.187], ["C", 0.6667, 0.6667, 0.187], ["C", 0.8333, 0.0, 0.187], ["C", 0.6667, 0.1667, 0.187], ["C", 0.8333, 0.5, 0.187], ["C", 0.0, 0.8333, 0.187], ["C", 0.0, 0.3333, 0.187], ["H", 0.1667, 0.6667, 0.2057], ["H", 0.3333, 0.0, 0.2057], ["H", 0.1667, 0.1667, 0.2057], ["H", 0.3333, 0.5, 0.2057], ["H", 0.5, 0.8333, 0.2057], ["H", 0.5, 0.3333, 0.2057], ["H", 0.6667, 0.6667, 0.2057], ["H", 0.8333, 0.0, 0.2057], ["H", 0.6667, 0.1667, 0.2057], ["H", 0.8333, 0.5, 0.2057], ["H", 0.0, 0.8333, 0.2057], ["H", 0.0, 0.3333, 0.2057], ["Si", 0.3266, 0.071, 0.6729], ["O", 0.7832, 0.7336, 0.902], ["O", 0.517, 0.2927, 0.6013], ["Ca", 0.0932, 0.3979, 0.5828], ["Ca", 0.6151, 0.1286, 0.6829], ["Ca", 0.4106, 0.3918, 0.6286], ["O", 0.2782, 0.3527, 0.8553], ["O", 0.9591, 0.1605, 0.5594], ["Ca", 0.8558, 0.9711, 0.5328], ["O", 0.3614, 0.1995, 0.5613], ["O", 0.5789, 0.774, 0.9218], ["O", 0.5669, 0.5136, 0.6574], ["Ca", 0.1059, 0.3398, 0.8805], ["Ca", 0.2207, 0.3048, 0.7443], ["N", 0.7777, 0.4855, 0.8773], ["O", 0.4228, 0.1641, 0.695], ["O", 0.6822, 0.3432, 0.5086], ["Ca", 0.9061, 0.2822, 0.6515], ["Si", 0.6559, 0.7833, 0.8967], ["N", 0.3015, 0.1551, 0.9673], ["O", 0.1765, 0.2444, 0.6071], ["Si", 0.9181, 0.4794, 0.8918], ["O", 0.2259, 0.3148, 0.7811], ["N", 0.0484, 0.4599, 0.9706], ["Ca", 0.1942, 0.5832, 0.5348], ["O", 0.6827, 0.2352, 0.6481], ["O", 0.7367, 0.9487, 0.8876], ["Ca", 0.3038, 0.3617, 0.9484], ["Ca", 0.0053, 0.0766, 0.6857], ["Ca", 0.4629, 0.4431, 0.5757], ["O", 0.4857, 0.4816, 0.5079], ["O", 0.0188, 0.0024, 0.5071], ["O", 0.098, 0.9371, 0.9335], ["Ca", 0.974, 0.3125, 0.9387], ["O", 0.8809, 0.5684, 0.6073], ["O", 0.8126, 0.1613, 0.9725], ["Ca", 0.2989, 0.3193, 0.5289], ["Ca", 0.7499, 0.0459, 0.5844], ["Ca", 0.2551, 0.3468, 0.8168], ["O", 0.8131, 0.1335, 0.5076], ["O", 0.5219, 0.5859, 0.6051], ["O", 0.0064, 0.9891, 0.9715], ["Ca", 0.0099, 0.7292, 0.6687], ["Ca", 0.7592, 0.3951, 0.5814], ["Ca", 0.6678, 0.4697, 0.9497], ["O", 0.3432, 0.1884, 0.652], ["O", 0.1677, 0.8601, 0.9726], ["O", 0.0107, 0.1267, 0.6448], ["O", 0.921, 0.237, 0.6108], ["Si", 0.7577, 0.5625, 0.9021], ["O", 0.15, 0.3424, 0.5075], ["O", 0.503, 0.4939, 0.9699], ["O", 0.8943, 0.3135, 0.8958], ["Ca", 0.3228, 0.6296, 0.9036], ["Ca", 0.8485, 0.5301, 0.5317], ["O", 0.9929, 0.5246, 0.6453], ["O", 0.5739, 0.1423, 0.5713], ["Ca", 0.1108, 0.7925, 0.9055], ["O", 0.797, 0.7818, 0.67], ["O", 0.6463, 0.8307, 0.5618], ["O", 0.7963, 0.5454, 0.6787], ["O", 0.4904, 0.0054, 0.507], ["Ca", 0.0702, 0.6569, 0.9519], ["Ca", 0.8213, 0.8342, 0.9464], ["O", 0.957, 0.4528, 0.5583], ["Ca", 0.1569, 0.0135, 0.6306], ["Ca", 0.1472, 0.79, 0.5781], ["Ca", 0.5027, 0.0617, 0.6282], ["Ca", 0.9562, 0.2998, 0.5297], ["O", 0.6631, 0.8306, 0.508], ["O", 0.3995, 0.9777, 0.6633], ["O", 0.5274, 0.6644, 0.88], ["O", 0.682, 0.5221, 0.5594], ["O", 0.0096, 0.5143, 0.5078], ["Ca", 0.456, 0.736, 0.5942], ["Ca", 0.1232, 0.888, 0.5248], ["Si", 0.036, 0.6204, 0.6214], ["O", 0.6665, 0.8381, 0.971], ["O", 0.201, 0.3941, 0.9151], ["O", 0.3252, 0.1507, 0.5081], ["Ca", 0.4031, 0.364, 0.6894], ["O", 0.6665, 0.301, 0.972], ["O", 0.3482, 0.6776, 0.507], ["O", 0.9327, 0.9905, 0.6052], ["O", 0.7986, 0.0875, 0.6766], ["O", 0.2887, 0.4721, 0.5582], ["O", 0.5204, 0.0167, 0.9723], ["O", 0.6846, 0.159, 0.9346], ["O", 0.1496, 0.9703, 0.6755], ["Ca", 0.7944, 0.7405, 0.5835], ["O", 0.8427, 0.6638, 0.9696], ["O", 0.3139, 0.0175, 0.5971], ["O", 0.5925, 0.4663, 0.9126], ["O", 0.844, 0.6869, 0.5076], ["O", 0.1793, 0.2594, 0.7071], ["Ca", 0.49, 0.4451, 0.8753], ["Si", 0.6861, 0.6124, 0.6787], ["Ca", 0.7384, 0.9184, 0.6472], ["Ca", 0.6447, 0.6508, 0.5299], ["Ca", 0.5105, 0.1758, 0.5302], ["Si", 0.6674, 0.1562, 0.9621], ["O", 0.264, 0.7579, 0.9258], ["Ca", 0.4938, 0.8533, 0.5316], ["Si", 0.009, 0.1532, 0.6169], ["O", 0.0864, 0.7854, 0.6298], ["O", 0.0904, 0.5705, 0.8835], ["Si", 0.4382, 0.1559, 0.5826], ["O", 0.2738, 0.8072, 0.5473], ["O", 0.5857, 0.5774, 0.7013], ["O", 0.1567, 0.6162, 0.6041], ["Ca", 0.7335, 0.4544, 0.6418], ["Ca", 0.104, 0.0801, 0.5734], ["N", 0.9928, 0.8535, 0.5582], ["Ca", 0.6873, 0.1132, 0.8978], ["Ca", 0.4626, 0.8089, 0.9515], ["O", 0.6018, 0.9303, 0.6158], ["N", 0.9002, 0.565, 0.9181], ["Si", 0.1571, 0.9967, 0.9595], ["N", 0.1237, 0.3682, 0.9706]]}, "definitions": "The barrier for holes is the channel's valence edge less the insulator's, and that for electrons is the insulator's conduction edge less the channel's. By our own rule, the glass's valence edge passes over one filled level for every 20 anions, which in oxides usually puts it 0.2 to 0.7 eV under the highest, and with nitrogen can put it further. Its conduction edge passes over up to as many empty levels that are spread over fewer than ten atoms.", "notes_on_the_results": {"known_limit": "Against 12 measured cases on GaN and SiC, ten of this method's conduction edges were within about 0.8 eV, as often high as low. MgO's was about 3 eV too low, and that of an oxide of Al and Ti 1.5 eV too high. So a change in the barrier for electrons between insulators was no better than predicting none. "}, "run_times": ["r²SCAN and HSE06 on the channel's crystal (8 atoms): 8 s on 16 vCPUs (Intel Xeon).", "melt, quench and vibrations of the glass with PET-MAD, 6 runs (116 atoms): 1,900 to 2,046 s each on 4 vCPUs (AMD EPYC).", "r²SCAN relaxation of the glass in the DFT code, 6 runs (116 atoms): 122 to 689 s each on 16 vCPUs (AMD EPYC, Intel Xeon).", "levels of the glass in the DFT code, once with HSE06 and twice with dielectric-dependent PBE0, 6 runs (116 atoms): 315 to 653 s each on 16 vCPUs (AMD EPYC, Intel Xeon).", "melt and quench of the insulator on the channel with PET-MAD, 10 runs (287 atoms): 526 to 1,738 s each on 16 vCPUs (AMD EPYC, Intel Xeon).", "r²SCAN relaxation of the stack in the DFT code, 10 runs (383 atoms): 188 to 873 s each on 16 vCPUs (AMD EPYC, Intel Xeon)."]}